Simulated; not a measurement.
{"formula": "Ca6S5", "space_group": "C2/m", "property": "spin–orbit splittings at the band edges", "method": {"name": "r²SCAN with spin–orbit coupling", "program": "dft", "known_error": "In our tests on 11 semiconductors with no atom heavier than tellurium, r²SCAN's split-off energies were typically 5% under the measured ones (in Carrier and Wei, arXiv:cond-mat/0403409), while its gaps are usually too narrow, and its spin splittings have had only one test against measurement (Sakano et al., arXiv:1205.3005)."}, "notes": ["The bands, and so the gap, were made self-consistent with spin–orbit coupling, with no atom moved.", "The crystal has an inversion, which with time reversal keeps every level twofold, so no band's spins are split.", "Coordinates of k are in the reciprocal axes of the conventional cell."], "caution": "The crystal's structure or ground state is in some doubt; see the notes after the results.", "values": {"r²SCAN_gap_without_the_coupling_eV": 0.47, "r²SCAN_gap_with_the_coupling_eV": 0.47, "valence_top_at": "near k = (0.33, 0.08, 0.29)", "conduction_bottom_at": "zone-boundary point k = (0, 1, 0)", "valence_spin_splitting_meV": 0, "valence_spin_splitting_coefficient_α_eV_Å": 0, "conduction_spin_splitting_meV": 0, "conduction_spin_splitting_coefficient_α_eV_Å": 0}, "structure": {"cell": {"a": 6.927, "b": 11.999, "c": 6.929, "beta": 109.49}, "sites": [["Ca", "4i", 0.2511, 0, 0.7496], ["Ca", "8j", 0.249, 0.334, 0.749], ["S", "2a", 0, 0, 0], ["S", "4g", 0, 0.3328, 0], ["S", "4h", 0, 0.1665, 0.5]], "relaxed_in": "r²SCAN+rVV10", "starting_structure": "a calculated one from the Alexandria database"}, "ground_state": {"method": "r²SCAN+rVV10", "program": "dft", "energy_above_hull_meV_per_atom": 44, "magnetic_order": "none"}, "notes_on_the_results": {"notes": ["Without the coupling, neither edge is a threefold level that lies clear of the other bands, so no split-off energy is given.", "The remaining notes are on the crystal's structure and ground state.", "In r²SCAN+rVV10, a gap as narrow as this crystal's is often half the real one, or less."]}, "run_times": {"this_property": ["r²SCAN single point, 2 runs (11 atoms): 6 s (36 k-points) and 21 s (160 k-points) on 4 vCPUs (AMD EPYC).", "r²SCAN single point with band energies, 2 runs (11 atoms, 100 k-points): 7 s (bands at 40 k-points) and 12 s (bands at 151 k-points) on 16 vCPUs (AMD EPYC).", "r²SCAN+SOC single point with band energies (11 atoms, 4×4×4 k-mesh, with a search for the band edges over many further k-points): 15 s on 16 vCPUs (AMD EPYC).", "Together these used 11 vCPU-minutes."]}}